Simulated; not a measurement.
{"formula": "Ba2AgPuO6", "space_group": "I4/m", "property": "effective masses", "method": {"name": "r²SCAN without spin–orbit coupling or phonons, as the bare bands' conductivity masses, averaged over each edge's carriers at 300 K", "program": "The DFT code and BoltzTraP2 26.3.1", "known_error": "We have no test on magnets or on bands as narrow as its electrons', whose masses depend strongly on the functional, and whose real carriers often hop as small polarons."}, "notes": ["A carrier's mass is the harmonic mean over directions.", "The distance to the next band is the least at one k-point, among the states within 0.1 eV of the edge.", "The moments are held in their order, which a real crystal may have lost at 300 K. Another order, even of nearly the same energy, can halve or double a heavy mass.", "In reality an actinide's 5f bands are much changed by spin–orbit coupling and by correlation, which are left out, so the figures for any edge that is made of them are only a rough guide.", "The remaining notes are on the crystal's structure and ground state.", "A partly filled 5f shell has several states in r²SCAN, and a calculation can end in one that is up to 0.1 eV per atom above the lowest, with another gap and another ranking of the magnetic orders.", "r²SCAN puts the filled 5f levels of plutonium too high and the empty ones too low, so the real gap may be much wider than r²SCAN's, as it was by 1.5 to 2 eV in our tests of three dioxides.", "With spin–orbit coupling a gap in r²SCAN is usually too narrow, so it needn't be nearer the real one than the gap without.", "r²SCAN can choose the wrong magnetic order, or give one to a crystal that really has none."], "caution": "Some of these results are doubtful; see the notes after them.", "structure": {"cell": {"a": 6.03, "c": 8.778}, "sites": [["Ag", "2a", 0, 0, 0], ["Ba", "4d", 0, 0.5, 0.25], ["Pu", "2b", 0, 0, 0.5], ["O", "4e", 0, 0, 0.2704], ["O", "8h", 0.2169, 0.3255, 0]], "relaxed_in": "r²SCAN", "starting_structure": "a calculated one, made by putting other elements into a structure from the Materials Project or the Crystallography Open Database and relaxing it with the learned potential PET-OMat"}, "values": {"electron_mass_mₑ": 9.1, "electron_masses_by_direction_mₑ": {"in the ab plane": 7.8, "along c": 14}, "electron_density_of_states_mass_mₑ": 9.0, "effective_density_of_conduction_states_at_300_K_per_cm3": 6.8e+20, "distance_to_the_next_conduction_band_of_its_spin_eV": 0.0, "hole_mass_mₑ": 2.6, "hole_masses_by_direction_mₑ": {"in the ab plane": 1.9, "along c": 7.1}, "hole_density_of_states_mass_mₑ": 4.1, "effective_density_of_valence_states_at_300_K_per_cm3": 2.1e+20, "distance_to_the_next_valence_band_of_its_spin_eV": 0.0}, "ground_state": {"method": "r²SCAN", "program": "dft", "energy_above_hull_meV_per_atom": 0, "magnetic_order": "antiferromagnetic"}, "notes_on_the_results": {"notes": ["Two bands of one spin meet at the conduction bottom, to within 5 meV.", "The gap of these bands, 1.26 eV, is well under HSE06's, 2.21, so their edges may be other states than the real ones, or have other shapes.", "The magnetic cell is twice as large as the crystal's primitive cell. That folds the bands, so the next band can be the same one, brought from another wavevector.", "The remaining notes are on the crystal's structure and ground state.", "The ground state's moments on plutonium are the spins alone, without the orbital moments that spin–orbit coupling brings. The real moments on plutonium, and their order, may be quite different, or they may vanish."]}, "run_times": {"this_property": ["r²SCAN single point with band energies, 5 runs (20 atoms, 108 k-points, spin-polarised): from 35 s (bands at 28 k-points) to 79 s (bands at 320 k-points) on 16 vCPUs (AMD EPYC), summing to 5.1 min.", "BoltzTraP2, band interpolation and Boltzmann transport (20 atoms, 22 bands, 447 irreducible k-points): 8 s on 4 vCPUs (Intel Xeon).", "Together these used 83 vCPU-minutes."]}}